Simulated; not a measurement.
{"conductor": "NiAl (CsCl type)", "space_group": "Pm-3m (221)", "shape": "a free-standing wire along [111]", "atoms_in_the_bare_cut's_repeat": "Al12Ni12", "nominal_diameter_nm_at_r²SCAN's_lattice": 0.85, "series": ["The wires of NiAl (CsCl type) along [111]", "Conductors' bare wires of about 0.8 nm in diameter"], "about": "The ballistic conductance counts the channels that are open along the current, with the atoms at rest. It's the most that this perfect periodic structure could pass, with ideal contacts, and isn't a resistivity: a real line conducts far less once it's longer than a mean free path, and roughness can scatter its surface's states most.", "method": "Plane-wave PAW DFT in VASP, in r²SCAN, PBEsol and RPBE, at 450 eV, with the datasets Al and Ni, about 11 Å of vacuum and no dipole correction. The structure is r²SCAN's, and in PBEsol and RPBE it's scaled evenly to that method's own bulk volume, without being relaxed again. The self-consistent run, which gives the work function, has a Gaussian smearing of 0.06 eV, and k-points that span 60 Å or more. In its fixed potential we took the bands and their slopes at 39 k-points in r²SCAN, on a mesh that is 3 times as fine near the Fermi level. Our own script then continued each level linearly across its cell of that mesh, found the chemical potential at 300 K, and averaged the number of open channels over the electrons' energies. The bulk's values are calculated likewise, along the same direction. The nominal diameter and cross-section are those of a cylinder that holds the conductor's atoms at the bulk's mean volume for an atom. The excess energy is at 0 K, over as much of the bulk crystal as its atoms make. 1 fΩ m² is 10⁻¹⁵ Ω m², and one quantum is 77.5 µS.", "structure_found_by": "Of the round cuts of about this diameter through the crystal, we took the one that breaks the fewest bonds for its girth and keeps near the formula, by a count of bonds and not by DFT. It keeps r²SCAN's bulk lattice along its axis, in the shortest repeat. PBEsol relaxed all its atoms, both as cut and from a shaken start with no symmetry. The shaken one ended no lower, to within 8 meV, so r²SCAN then relaxed the other. Longer repeats and other packings weren't searched, so it needn't be the lowest form, and a real wire might reconstruct or break up. r²SCAN's relaxation has 0.1 eV of smearing, and k-points that span 40 Å or more. With those it also tried a start with parallel moments and one with mixed signs. No moment of 0.1 μB stayed that lowers the cell by 3 meV, so the final runs start with no spin. r²SCAN was also searched again with its final run's settings, from parallel and mixed moments, and the lowest settled state is taken if it's over 3 meV lower, in that method alone and with no further relaxation.", "tests": "Our sums gave free electrons' exact conductance within 1% in one, two and three dimensions, but they can miscount at a node or a small gap, usually upwards, unless the mesh there is very fine. Several metals' bulk conductances are within about 1% of those that a second code, our DFT code, gave by another method, and CoSi's and CuAl2's within 3%. A finer mesh moved most tested bulks' by at most about 1%. In six wires, of Cu, Ru, Mo, NiAl, CoSi and NbAs, a cutoff of 600 eV, 5 Å more vacuum or denser k-points in the self-consistent run moved r²SCAN's conductance by at most 1.3%, its excess energy by 0.2% and its work function by 0.09 eV (2%). Two other settings matter more. ", "lab_check": "The conductance hasn't been checked against measurements. The work functions missed our check, on 24 clean faces of ten elements, in films of 1.5 nm or more, against Derry, Kern and Worth's recommended values (as arXiv:1902.07811 quotes them). On average r²SCAN's were 0.28 eV (5.9%) off, PBEsol's 0.20 eV (4.2%) and RPBE's 0.41 eV (8.7%), mostly too low, where our mark was 5%. Their changes between faces were 38 to 43% off, against a mark of 35%, though about 89% had the right sign.", "results": {"r²SCAN": {"ballistic_conductance_along": {"[111]": {"in_quanta_of_2e2_over_h": 7.49, "per_area_of_the_cross_section_per_fOhm_m2": 1.02, "the_bulk's_per_fOhm_m2": 1.08, "over_the_bulk's": 0.946, "quanta_with_the_chemical_potential_shifted_by_eV": {"-0.2": 6.12, "-0.1": 6.89, "+0.1": 7.65, "+0.2": 9.05}, "conductivity_over_the_bulk's_if_all_states_had_one_lifetime": 0.709}}, "density_of_states_at_the_chemical_potential_per_eV_and_atom_of_the_conductor": 0.487, "the_bulk's_density_of_states": 0.391, "work_function_eV": 4.63, "excess_energy_eV_per_atom": 0.743, "excess_energy_per_nominal_surface_J_m2": 2.16}, "PBEsol": {"lengths_scaled_by": 1.0003, "ballistic_conductance_along": {"[111]": {"in_quanta_of_2e2_over_h": 7.49, "per_area_of_the_cross_section_per_fOhm_m2": 1.02, "the_bulk's_per_fOhm_m2": 1.08, "over_the_bulk's": 0.943, "quanta_with_the_chemical_potential_shifted_by_eV": {"-0.2": 6.39, "-0.1": 7.2, "+0.1": 7.6, "+0.2": 8.59}, "conductivity_over_the_bulk's_if_all_states_had_one_lifetime": 0.685}}, "density_of_states_at_the_chemical_potential_per_eV_and_atom_of_the_conductor": 0.523, "the_bulk's_density_of_states": 0.401, "work_function_eV": 4.63, "excess_energy_eV_per_atom": 0.75, "excess_energy_per_nominal_surface_J_m2": 2.18}, "RPBE": {"lengths_scaled_by": 1.0186, "ballistic_conductance_along": {"[111]": {"in_quanta_of_2e2_over_h": 7.44, "per_area_of_the_cross_section_per_fOhm_m2": 0.98, "the_bulk's_per_fOhm_m2": 1.05, "over_the_bulk's": 0.936, "quanta_with_the_chemical_potential_shifted_by_eV": {"-0.2": 6.35, "-0.1": 7.12, "+0.1": 7.82, "+0.2": 9.63}, "conductivity_over_the_bulk's_if_all_states_had_one_lifetime": 0.672}}, "density_of_states_at_the_chemical_potential_per_eV_and_atom_of_the_conductor": 0.547, "the_bulk's_density_of_states": 0.425, "work_function_eV": 4.45, "excess_energy_eV_per_atom": 0.619, "excess_energy_per_nominal_surface_J_m2": 1.73}}, "agreement_on_the_conductance_per_area": {"[111]": {"range_across_methods_as_percent_of_their_mean": 4, "it_is": "below the bulk's in every method"}}, "inside_the_wire": {"about": "In r²SCAN. The shares of the conductance along [111] weigh each state by its projections on the atoms' spheres, which favour d orbitals.", "a_bond_joins_atoms_of_the_ideal_cut_within_A": 2.97, "percent_of_the_bulk's_bonds_lost": 29, "mean_change_in_a_bond's_length_percent": -1.6, "widest_distance_across_between_nuclei_A": 6.9, "percent_of_atoms_that_lost_a_bond": 75, "percent_of_the_conductance_on_those": 75}, "structure_in_r²SCAN": {"repeat_A": [[4.9564, 0.0, 0.0]], "currents'_directions": {"[111]": [1.0, 0.0, 0.0]}, "atoms_A": [["Ni", 0.0, 4.525, 6.546], ["Al", 2.478, 4.525, 6.544], ["Ni", 1.655, 3.408, 8.482], ["Al", 4.132, 3.406, 8.483], ["Ni", 3.301, 5.642, 8.483], ["Al", 0.824, 5.644, 8.483], ["Ni", 3.3, 2.256, 6.528], ["Al", 0.823, 2.079, 6.425], ["Ni", 1.657, 6.793, 6.527], ["Al", 4.133, 6.971, 6.425], ["Ni", 1.69, 3.433, 4.665], ["Al", 4.137, 3.381, 4.529], ["Ni", 3.267, 5.616, 4.665], ["Al", 0.819, 5.669, 4.529], ["Ni", 0.0, 4.525, 10.458], ["Al", 2.478, 4.525, 10.662], ["Ni", -0.037, 1.234, 8.479], ["Al", 2.473, 1.088, 8.503], ["Ni", 0.037, 7.817, 8.479], ["Al", 2.483, 7.962, 8.503], ["Ni", 3.349, 2.324, 10.369], ["Al", 0.836, 2.231, 10.482], ["Al", 4.12, 6.819, 10.482], ["Ni", 1.607, 6.725, 10.37]]}, "run_times": ["r²SCAN relaxation of a bulk crystal, in VASP, 2 runs (2 atoms): 11 to 27 s each on 16 vCPUs (AMD EPYC).", "r²SCAN bands of a bulk crystal, in VASP (2 atoms): 209 s on 16 vCPUs (AMD EPYC).", "PBEsol relaxation of a bulk crystal, in VASP, 2 runs (2 atoms): 7 to 8 s each on 16 vCPUs (AMD EPYC).", "PBEsol bands of a bulk crystal, in VASP (2 atoms): 84 s on 16 vCPUs (AMD EPYC).", "RPBE relaxation of a bulk crystal, in VASP, 2 runs (2 atoms): 8 to 10 s each on 16 vCPUs (AMD EPYC).", "RPBE bands of a bulk crystal, in VASP (2 atoms): 85 s on 16 vCPUs (AMD EPYC).", "PBEsol relaxation of a wire, in VASP, 2 runs (24 atoms): 176 to 260 s each on 32 vCPUs (AMD EPYC).", "r²SCAN relaxation of a wire, in VASP (24 atoms): 246 s on 32 vCPUs (AMD EPYC).", "r²SCAN single point of a wire, in VASP, 4 runs (24 atoms): 434 to 1,528 s each on 32 vCPUs (AMD EPYC, Intel Xeon).", "r²SCAN bands of a wire, in VASP (24 atoms): 680 s on 32 vCPUs (Intel Xeon).", "r²SCAN single point of a bulk crystal, in VASP (2 atoms): 45 s on 16 vCPUs (AMD EPYC).", "PBEsol bands of a wire, in VASP (24 atoms): 473 s on 32 vCPUs (AMD EPYC).", "PBEsol single point of a bulk crystal, in VASP (2 atoms): 23 s on 16 vCPUs (Intel Xeon).", "RPBE bands of a wire, in VASP (24 atoms): 605 s on 32 vCPUs (AMD EPYC).", "RPBE single point of a bulk crystal, in VASP (2 atoms): 45 s on 16 vCPUs (AMD EPYC)."]}